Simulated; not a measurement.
{"formula": "Rh3Tl2S2", "space_group": "R-3m", "property": "orbital make-up of the electronic states", "method": {"name": "r²SCAN, with Löwdin's projections of the states", "program": "our DFT code", "known_error": "In our tests on 61 crystals, our DFT code and VASP agreed within 0.05 eV on a centre and 1 point on a share nine times in ten, but another choice of orbitals often changes a share by 10 to 60% of itself, and typically moves a centre by 0.1 eV, or by 0.3 for an early metal's d and 0.7 for a metal's p."}, "notes": ["Our DFT code projects the states on free atoms' orbitals, made orthogonal by Löwdin's method, and our own script averages over energy, so counts and shares are approximate.", "A shell's centre is the mean energy of the middle 80% of its filled states, over all its element's atoms, and its marks are the means around their 10% and 90% points. Its count includes its share of the bonds, so a formally empty shell has one too.", "Energies are from the Fermi level, and states are counted down to −12 eV, or −17 for Tl 6s, Tl 6p and S 3p. A shell may have gaps between its marks, so its centre is a mean and needn't be a level. Weight in a distant band can pull a mark far out, and the centre too.", "Densities of states are of both spins, and are converged to about 5%, except beside narrow peaks and in dips. Those at the Fermi level are averaged over about 0.1 eV, so beside a steep edge they take in its tail.", "The rest of the states lies in shells that aren't named, such as most elements' outer s, or in no orbital, as between the atoms. Most metals' empty p shells aren't projected on, so their neighbours' counts and shares take in part of that weight.", "These states are calculated without spin–orbit coupling, which would split Tl 6p."], "structure": {"cell": {"a": 5.689, "c": 14.077}, "sites": [["Rh", "9d", 0.5, 0, 0.5], ["Tl", "3a", 0, 0, 0], ["Tl", "3b", 0, 0, 0.5], ["S", "6c", 0, 0, 0.2805]], "relaxed_in": "r²SCAN", "starting_structure": "a calculated one from the Materials Project"}, "values": {"filled_shells": {"Rh 4d": {"electrons_per_atom": 8.2, "centre_eV": -2.32, "lower_mark_eV": -5.1, "upper_mark_eV": -0.6}, "Tl 6s": {"electrons_per_atom": 1.4, "centre_eV": -6.44, "lower_mark_eV": -7.6, "upper_mark_eV": -2.5}, "Tl 6p": {"electrons_per_atom": 1.6, "centre_eV": -3.28, "lower_mark_eV": null, "upper_mark_eV": -0.8}, "S 3p": {"electrons_per_atom": 4.3, "centre_eV": -3.9, "lower_mark_eV": -6.4, "upper_mark_eV": -0.8}}, "states_at_the_fermi_level_per_eV_per_atom": 0.58, "mean_states_per_eV_per_atom_in_ranges_from_the_fermi_level": {"−1.5 to 0 eV": 1.08, "−0.3 to 0 eV": 0.64, "0 to 0.3 eV": 0.37, "0 to 1.5 eV": 0.39}, "shares_at_the_fermi_level_percent": {"Rh 4d": 58, "Tl 6p": 17, "S 3p": 14, "Tl 6s": 7, "the rest": 4}, "states_at_the_fermi_level_per_eV_per_atom_of_its_element": {"Rh 4d": 0.79, "Tl 6s": 0.14, "Tl 6p": 0.34, "S 3p": 0.28}}, "ground_state": {"method": "r²SCAN", "program": "our DFT code", "energy_above_hull_meV_per_atom": 0, "magnetic_order": "none"}, "notes_on_the_results": {"notes": ["Part of Tl 6p lies far down, among the s bands, which pull its lower mark down to −9.2 eV, so that isn't given as a value.", "Within 1.5 eV of the Fermi level the density of states, per eV and atom and averaged over about 0.1 eV, is highest (1.89) at −1.00 eV. It stays above half of that from −1.63 to −0.58 eV, which reaches beyond those 1.5 eV. Within 1.5 eV of the Fermi level it is lowest (0.060) at +0.55 eV."]}, "run_times": {"this_property": ["Our DFT code, r²SCAN single point with density of states (7 atoms, 8×8×8 k-mesh, 14×14×14 k-mesh for the density of states): 13 s on 16 vCPUs (AMD EPYC)."]}}